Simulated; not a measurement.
{"material": "amorphous SiO₂/largely crystalline HfO₂ with an oxide layer of 50% Nb and 50% Y", "family": "dipole layers between amorphous silica and largely crystalline hafnia", "design": {"dopant": "Nb", "codopant": "Y", "share": 50}, "added_cations_1e14_per_cm2": {"Nb": 3.63, "Y": 3.63}, "method": "Learned potentials made this structure. NEP89 quenched the two films, and PET-MAD relaxed them, and then, with every mass set to 25 u, melted the middle of the stack at 5000 K, held it at 3200 K for 4.5 ps, cooled it to 1400 K in 9 ps and then to 100 K, and relaxed it. r²SCAN at 500 eV (PAW, Γ point, dipole correction) then relaxed it for up to 12 steps, towards 0.12 eV/Å. Atoms tagged 0 stayed where the potentials put them, and those tagged 2 moved as one body. The undoped stacks' and crystalline oxides' values were calculated beforehand in the DFT code, with the same PAW files. A threshold shift is the vacuum step of a blank, which is the same stack with a layer of HfO₂, less this stack's.", "check_against_measurements": "This method missed its check: for six elements, differences between mean shifts were 0.32 V off, where 0.25 was allowed and predicting no change gives 0.44. That supports a large change's direction, and not its size. The other quantities are unchecked. No measured shift was compared for Nb. Measured with Y alone, in other stacks: −0.14 V for 0.1 nm of its oxide, and −0.22 V for 0.7 nm (Zheng et al., IEEE Transactions on Electron Devices, 2022).", "limits": "There is no silicon channel, gate metal or fixed charge, and the layer was put at the interface by hand. The potentials have no explicit long-range electrostatics. PET-MAD's energies favour large dipoles more than r²SCAN's do, so it probably exaggerates differences between layers. The slab's free faces can set its gap. The melt's height is fixed by an assumed volume for each oxide, which the added thickness mostly repeats.", "note": "This is one small glass. Its step scatters from glass to glass by 0.6 to 1.2 V, depending on the layer, so only the mean of many is a prediction. A state's shares are as the DFT code divides it among the atoms, and another division would give other shares.", "zero_of_the_shifts": "The blank only adds HfO₂ to HfO₂, which should shift nothing, yet its vacuum step lies 0.26 ± 0.05 V from that of the stack with no layer, for an unknown cause. So the zero of these shifts is unsure by about that much, and those from the blank were mostly more negative than the measured ones. This layer's mean shift is negative from the blank and positive from the stack with no layer, so the calculation doesn't show which way it moves a threshold.", "threshold_shift_of_all_cells_V": {"mean": -0.158, "standard_error": 0.061, "cells": 126, "mean_from_the_stack_with_no_layer": 0.104}, "r2SCAN": {"vacuum_step_hafnia_less_silica_eV": -1.62, "slab_gap_eV": 3.495, "highest_filled_state_shares": {"O": 0.95, "Si": 0.0, "Hf": 0.04, "Nb": 0.0, "Y": 0.01}, "lowest_empty_state_shares": {"O": 0.32, "Si": 0.0, "Hf": 0.05, "Nb": 0.62, "Y": 0.0}, "threshold_shift_V": 0.075, "largest_force_left_eV_per_angstrom": 0.109, "dopants": {"Nb": {"effective_coordination_number": 4.62, "oxygen_bond_angstrom": 1.919, "share_of_its_oxygens_on_Si": 0.33, "share_of_its_oxygens_on_Hf": 0.44}, "Y": {"effective_coordination_number": 6.16, "oxygen_bond_angstrom": 2.301, "share_of_its_oxygens_on_Si": 0.23, "share_of_its_oxygens_on_Hf": 0.68}}, "Si_O_Si_bridges": 43, "oxygens_on_one_Si": 10, "O_O_bonds": 0}, "structure_from_the_learned_potentials": {"cell_angstrom": [10.5, 10.5, 30.0], "elements": "O Si Si Si O O O Si O O O O O O O Si O O Si Si O O Si O O Si O O Si O Si O Si O Si O O O Si O O O O O Si Si O O O Si O O O O Si O O Si O O O O O Si O Si O Si Si Si O O O O O Hf O Hf O O Hf Hf Hf Hf Hf O O O Hf O O O O Hf O Hf O O O O O O O O O O O O O Hf O Hf Hf O Hf Hf O O O O Hf Hf O O O Hf O O Hf O Hf Hf Hf O O O Hf O O O O Hf O O O O Nb O O O O O O O O Nb O O Y O Nb O Nb Y O Y O Y", "tags": "111010100110101011000100100011101000011111101111011010101000010100111010111121111111212121222221221212221222122122211111211122211122221122122121111111111111111111111111", "positions_angstrom": [[0.421, 9.95, 12.438], [5.963, 9.05, 10.644], [1.748, 7.372, 14.863], [6.634, 8.382, 7.751], [5.08, 0.801, 13.292], [3.826, 2.789, 9.066], [6.932, 8.961, 11.977], [9.465, 2.589, 8.519], [0.504, 2.255, 8.055], [1.453, 2.82, 15.75], [0.605, 5.636, 10.652], [0.215, 10.23, 8.013], [4.902, 7.795, 10.63], [9.564, 5.928, 6.332], [5.227, 10.497, 10.761], [0.152, 10.073, 6.377], [6.564, 8.251, 14.613], [7.452, 3.671, 11.154], [8.408, 1.641, 6.082], [4.251, 2.934, 7.527], [5.741, 6.997, 7.753], [2.944, 0.182, 11.984], [5.97, 5.375, 7.674], [7.142, 5.053, 6.61], [6.348, 5.916, 11.572], [5.689, 0.572, 6.344], [8.088, 7.968, 7.208], [10.138, 7.206, 8.642], [1.394, 0.602, 11.863], [8.533, 5.962, 10.24], [7.202, 5.111, 10.492], [8.391, 1.663, 7.717], [3.573, 3.532, 10.499], [6.766, 9.087, 9.194], [2.854, 0.858, 6.39], [1.548, 0.157, 5.718], [4.211, 0.313, 5.674], [1.169, 0.818, 10.255], [9.968, 6.674, 10.149], [3.52, 5.713, 19.405], [4.042, 5.095, 10.693], [9.029, 8.391, 13.497], [1.965, 3.507, 10.762], [4.683, 4.481, 7.227], [10.411, 8.437, 12.634], [4.79, 6.369, 11.475], [2.612, 6.036, 15.174], [9.278, 2.167, 10.039], [3.076, 2.492, 6.465], [8.732, 2.768, 11.41], [4.261, 6.632, 12.937], [6.43, 4.784, 9.11], [10.079, 7.918, 11.152], [9.149, 4.119, 8.123], [7.504, 8.968, 13.502], [2.651, 0.53, 8.0], [2.894, 8.51, 15.172], [9.586, 7.378, 7.109], [9.504, 0.503, 5.684], [8.792, 3.213, 5.684], [6.974, 1.133, 5.494], [4.302, 2.472, 11.496], [6.045, 9.573, 6.839], [4.389, 0.88, 11.827], [5.433, 1.809, 7.381], [8.686, 4.574, 6.629], [1.136, 1.824, 12.909], [8.099, 1.498, 13.993], [0.908, 4.382, 11.618], [1.196, 0.878, 8.634], [8.292, 1.581, 12.385], [10.424, 8.464, 6.212], [10.039, 2.546, 18.786], [7.795, 4.884, 16.337], [1.415, 2.651, 20.797], [8.329, 6.728, 19.207], [10.18, 1.268, 22.691], [3.028, 3.904, 20.296], [4.92, 7.923, 20.588], [6.439, 5.486, 19.025], [3.304, 9.626, 16.959], [10.078, 3.893, 20.265], [10.298, 9.282, 20.469], [6.581, 9.502, 20.367], [6.68, 5.047, 24.08], [9.515, 5.212, 18.443], [4.932, 8.999, 24.444], [2.766, 3.178, 18.473], [4.932, 7.631, 22.974], [10.378, 7.888, 18.864], [3.176, 3.797, 22.494], [6.68, 6.515, 22.685], [10.184, 3.796, 22.497], [10.18, 5.046, 24.082], [3.178, 1.267, 22.688], [8.457, 1.168, 18.917], [4.927, 3.75, 24.444], [1.433, 8.996, 24.446], [3.023, 8.144, 18.616], [10.179, 6.515, 22.689], [4.953, 10.498, 20.836], [1.432, 3.749, 24.456], [1.429, 0.938, 24.506], [8.43, 0.942, 24.505], [7.189, 3.012, 18.567], [8.426, 6.194, 24.503], [6.687, 3.794, 22.496], [4.931, 0.94, 24.498], [4.926, 3.225, 20.705], [4.931, 2.381, 22.973], [6.688, 9.044, 22.491], [10.145, 9.164, 17.144], [1.43, 7.63, 22.971], [1.429, 6.192, 24.503], [8.431, 7.633, 22.972], [1.651, 6.663, 19.208], [8.668, 10.448, 16.887], [9.463, 2.059, 14.639], [3.356, 0.18, 18.65], [6.696, 0.18, 18.649], [10.18, 10.293, 24.077], [3.306, 9.509, 20.386], [10.17, 10.439, 18.79], [8.431, 5.178, 20.632], [3.182, 6.516, 22.689], [6.682, 10.296, 24.076], [10.182, 9.045, 22.49], [5.225, 3.041, 16.604], [6.831, 3.877, 20.418], [8.528, 7.892, 20.816], [1.429, 2.383, 22.98], [8.432, 2.385, 22.978], [3.179, 10.292, 24.075], [8.435, 3.75, 24.455], [8.736, 7.374, 17.058], [8.444, 10.436, 20.55], [3.179, 5.045, 24.08], [6.684, 1.267, 22.686], [6.783, 8.067, 18.776], [4.932, 6.192, 24.506], [8.434, 8.999, 24.447], [4.927, 7.037, 18.649], [3.179, 9.044, 22.489], [1.465, 7.876, 20.866], [1.361, 10.138, 16.836], [3.771, 3.029, 14.564], [5.05, 1.844, 14.893], [1.258, 5.645, 17.442], [8.371, 2.563, 20.804], [7.672, 10.444, 14.259], [1.201, 5.128, 20.371], [6.885, 2.391, 14.594], [10.169, 4.787, 15.179], [1.409, 4.51, 13.145], [1.496, 10.418, 20.562], [6.426, 4.292, 17.287], [4.947, 5.645, 16.906], [4.912, 8.27, 16.979], [4.679, 7.056, 14.955], [0.464, 7.568, 15.907], [0.537, 3.116, 14.246], [1.049, 7.566, 13.402], [9.97, 5.838, 16.651], [3.032, 4.217, 16.492], [4.754, 0.309, 16.054], [1.465, 1.369, 18.794], [9.94, 3.681, 12.001], [6.721, 9.537, 16.686]]}, "structure_after_r2SCAN": {"cell_angstrom": [10.5, 10.5, 30.0], "elements": "O Si Si Si O O O Si O O O O O O O Si O O Si Si O O Si O O Si O O Si O Si O Si O Si O O O Si O O O O O Si Si O O O Si O O O O Si O O Si O O O O O Si O Si O Si Si Si O O O O O Hf O Hf O O Hf Hf Hf Hf Hf O O O Hf O O O O Hf O Hf O O O O O O O O O O O O O Hf O Hf Hf O Hf Hf O O O O Hf Hf O O O Hf O O Hf O Hf Hf Hf O O O Hf O O O O Hf O O O O Nb O O O O O O O O Nb O O Y O Nb O Nb Y O Y O Y", "tags": "111010100110101011000100100011101000011111101111011010101000010100111010111121111111212121222221221212221222122122211111211122211122221122122121111111111111111111111111", "positions_angstrom": [[0.448, 9.947, 12.429], [5.938, 9.08, 10.612], [1.76, 7.37, 14.76], [6.634, 8.382, 7.751], [5.127, 0.819, 13.226], [3.826, 2.789, 9.066], [6.914, 8.986, 11.935], [9.465, 2.589, 8.519], [0.504, 2.255, 8.055], [1.476, 2.803, 15.724], [0.591, 5.67, 10.677], [0.215, 10.23, 8.013], [4.87, 7.834, 10.58], [9.564, 5.928, 6.332], [5.221, 10.536, 10.7], [0.152, 10.073, 6.377], [6.577, 8.248, 14.544], [7.445, 3.699, 11.188], [8.408, 1.641, 6.082], [4.251, 2.934, 7.527], [5.741, 6.997, 7.753], [2.968, 0.177, 11.964], [5.97, 5.375, 7.674], [7.142, 5.053, 6.61], [6.303, 5.947, 11.536], [5.689, 0.572, 6.344], [8.088, 7.968, 7.208], [10.138, 7.206, 8.642], [1.418, 0.594, 11.848], [8.522, 5.966, 10.243], [7.188, 5.124, 10.495], [8.391, 1.663, 7.717], [3.548, 3.554, 10.476], [6.766, 9.087, 9.194], [2.854, 0.858, 6.39], [1.548, 0.157, 5.718], [4.211, 0.313, 5.674], [1.176, 0.818, 10.25], [9.951, 6.686, 10.144], [3.534, 5.728, 19.247], [4.013, 5.12, 10.636], [9.031, 8.423, 13.459], [1.939, 3.527, 10.712], [4.683, 4.481, 7.227], [10.406, 8.447, 12.587], [4.747, 6.403, 11.411], [2.63, 6.049, 15.095], [9.277, 2.192, 10.04], [3.076, 2.492, 6.465], [8.732, 2.793, 11.405], [4.187, 6.678, 12.855], [6.43, 4.784, 9.11], [10.033, 7.957, 11.11], [9.149, 4.119, 8.123], [7.502, 8.99, 13.446], [2.651, 0.53, 8.0], [2.891, 8.526, 15.045], [9.586, 7.378, 7.109], [9.504, 0.503, 5.684], [8.792, 3.213, 5.684], [6.974, 1.133, 5.494], [4.268, 2.502, 11.487], [6.045, 9.573, 6.839], [4.396, 0.908, 11.786], [5.433, 1.809, 7.381], [8.686, 4.574, 6.629], [1.162, 1.821, 12.876], [8.118, 1.507, 13.962], [0.904, 4.391, 11.604], [1.196, 0.878, 8.634], [8.307, 1.584, 12.358], [10.424, 8.464, 6.212], [10.059, 2.586, 18.655], [7.841, 4.947, 16.214], [1.425, 2.692, 20.656], [8.339, 6.761, 19.088], [10.198, 1.313, 22.55], [3.04, 3.935, 20.162], [4.932, 7.945, 20.452], [6.451, 5.514, 18.892], [3.312, 9.65, 16.822], [10.103, 3.933, 20.13], [10.321, 9.323, 20.329], [6.598, 9.537, 20.232], [6.698, 5.092, 23.939], [9.546, 5.242, 18.348], [4.949, 9.044, 24.303], [2.797, 3.188, 18.357], [4.949, 7.676, 22.833], [10.396, 7.92, 18.74], [3.194, 3.842, 22.353], [6.698, 6.56, 22.544], [10.201, 3.841, 22.356], [10.197, 5.09, 23.942], [3.196, 1.312, 22.548], [8.477, 1.21, 18.823], [4.945, 3.795, 24.304], [1.45, 9.041, 24.305], [3.035, 8.162, 18.475], [10.197, 6.56, 22.548], [4.964, 10.514, 20.693], [1.45, 3.794, 24.316], [1.447, 0.983, 24.365], [8.448, 0.987, 24.364], [7.227, 3.061, 18.435], [8.444, 6.239, 24.362], [6.705, 3.839, 22.356], [4.949, 0.985, 24.357], [4.945, 3.271, 20.578], [4.948, 2.426, 22.832], [6.705, 9.089, 22.35], [10.159, 9.19, 17.015], [1.447, 7.675, 22.83], [1.447, 6.237, 24.363], [8.448, 7.678, 22.831], [1.662, 6.691, 19.068], [8.685, 10.447, 16.74], [9.493, 2.039, 14.607], [3.372, 0.196, 18.509], [6.726, 0.228, 18.53], [10.198, 10.338, 23.936], [3.312, 9.533, 20.241], [10.168, 10.475, 18.656], [8.439, 5.221, 20.516], [3.2, 6.561, 22.548], [6.7, 10.341, 23.935], [10.2, 9.09, 22.349], [5.254, 3.074, 16.51], [6.848, 3.92, 20.281], [8.538, 7.938, 20.677], [1.447, 2.428, 22.839], [8.45, 2.43, 22.837], [3.197, 10.337, 23.935], [8.453, 3.795, 24.314], [8.746, 7.399, 16.944], [8.463, 10.481, 20.443], [3.197, 5.09, 23.94], [6.701, 1.312, 22.545], [6.794, 8.1, 18.638], [4.95, 6.237, 24.366], [8.451, 9.044, 24.306], [4.938, 7.064, 18.514], [3.197, 9.089, 22.348], [1.494, 7.919, 20.726], [1.371, 10.159, 16.719], [3.782, 3.043, 14.485], [5.078, 1.882, 14.812], [1.26, 5.655, 17.332], [8.389, 2.604, 20.665], [7.644, 10.462, 14.212], [1.225, 5.169, 20.246], [6.921, 2.433, 14.546], [10.199, 4.787, 15.086], [1.443, 4.496, 13.117], [1.51, 10.461, 20.415], [6.468, 4.331, 17.154], [4.99, 5.678, 16.775], [4.915, 8.296, 16.85], [4.691, 7.072, 14.851], [0.482, 7.572, 15.806], [0.567, 3.103, 14.212], [1.036, 7.531, 13.308], [9.961, 5.855, 16.54], [3.05, 4.246, 16.409], [4.768, 0.338, 15.95], [1.479, 1.395, 18.633], [9.943, 3.692, 12.004], [6.732, 9.558, 16.578]]}, "run_times": ["melt and quench of 2 cells with the learned potential PET-MAD, 64 runs (168 atoms): 2,430 to 6,181 s each on 4 vCPUs (AMD EPYC, Intel Xeon).", "r²SCAN relaxation, 128 runs (168 atoms): 105 to 1,023 s each on 16 vCPUs (AMD EPYC, Intel Xeon).", "HSE06 single point, 4 runs (168 atoms): 433 to 1,474 s each on 16 vCPUs (AMD EPYC, Intel Xeon)."]}